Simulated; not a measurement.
{"formula": "RuTe8Cl2", "space_group": "C2/c", "property": "electric field gradients and quadrupole couplings", "method": {"name": "r²SCAN+rVV10", "program": "dft", "known_error": "In our tests on 74 crystals, 83 quadrupole couplings of various elements lay typically 10% from the measured ones, and within 25% four times in five, though small ones can be far off."}, "notes": ["The gradients are for atoms at rest. Vzz is the tensor's principal value of largest size. A coupling is the size of eQVzz/h, for the isotope's tabulated quadrupole moment Q (Stone, IAEA, INDC(NDS)-0833, 2021). A site's number counts its element's sites in the structure's order.", "Spin–orbit coupling is left out, which can move the gradients at and beside Te. In our tests it moved some heavy elements' by next to nothing, and Bi's in Bi₂Se₃ by over half."], "caution": "The crystal's structure or ground state is in some doubt; see the notes after the results.", "structure": {"cell": {"a": 9.225, "b": 14.506, "c": 10.558, "beta": 113.27}, "sites": [["Ru", "4a", 0, 0, 0], ["Te", "8f", 0.0616, 0.1539, 0.1469], ["Te", "8f", 0.1323, 0.1125, 0.7116], ["Te", "8f", 0.1499, 0.3583, 0.6331], ["Te", "8f", 0.228, 0.4812, 0.0292], ["Cl", "4c", 0.25, 0.25, 0], ["Cl", "4e", 0, 0.4087, 0.25]], "relaxed_in": "r²SCAN+rVV10", "starting_structure": "a calculated one from the Materials Project"}, "values": {"sites": {"Ru": {"Vzz_1e21_V_per_m2": -3.52, "asymmetry": 0.31, "isotope": "101Ru", "quadrupole_coupling_size_MHz": 39.2, "highest_NQR_line_MHz": 11.5}, "Te1": {"Vzz_1e21_V_per_m2": -54.5, "asymmetry": 0.14}, "Te2": {"Vzz_1e21_V_per_m2": -53.4, "asymmetry": 0.48}, "Te3": {"Vzz_1e21_V_per_m2": -86.4, "asymmetry": 0.26}, "Te4": {"Vzz_1e21_V_per_m2": -56.1, "asymmetry": 0.43}, "Cl1": {"Vzz_1e21_V_per_m2": 6.51, "asymmetry": 0.17, "Vzz_axis": "at 22° to its shortest bond (to Te)", "isotope": "35Cl", "quadrupole_coupling_size_MHz": 12.9, "highest_NQR_line_MHz": 6.47}, "Cl2": {"Vzz_1e21_V_per_m2": 7.07, "asymmetry": 0.49, "Vzz_axis": "at 18° to its shortest bond (to Te)", "isotope": "35Cl", "quadrupole_coupling_size_MHz": 14.0, "highest_NQR_line_MHz": 7.26}}}, "ground_state": {"method": "r²SCAN+rVV10", "program": "dft", "energy_above_hull_meV_per_atom": 14, "magnetic_order": "none"}, "notes_on_the_results": {"notes": ["By Löwdin's projections, Cl1's p orbital along the axis of Vzz holds 1.79 electrons, and the two across it 1.91 each on average; Cl2's p orbital along the axis of Vzz holds 1.79 electrons, and the two across it 1.91 each on average. These counts move charge from anions to cations, so they compare only between sites with like neighbours, and to about 0.03 electron. In our tests an imbalance of under 0.2 electron followed the gradient poorly.", "The remaining notes are on the crystal's structure and ground state.", "The ground state's band edges weren't searched for again with spin–orbit coupling, so its gap with that may be too wide.", "In r²SCAN+rVV10, a gap as narrow as this crystal's is often half the real one, or less."]}, "run_times": {"this_property": ["r²SCAN+rVV10 single point with electric field gradients (22 atoms, 63 k-points): 24 s on 16 vCPUs (AMD EPYC).", "r²SCAN+rVV10 single point (22 atoms, 63 k-points): 34 s on 16 vCPUs (AMD EPYC).", "Together these used 15 vCPU-minutes."]}}